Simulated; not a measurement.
{"formula": "Sr2TaO3N", "space_group": "Cmcm", "property": "vacancy", "of": {"defect": "Sr vacancy", "charge": 0}, "method": {"name": "r²SCAN supercell, relaxed in a fixed cell", "program": "dft", "known_error": "In 25 pure metals the vacancy's energy was 0.3 eV from the measured one on average and up to 1.1 eV off, and five vacancies other than O's in compounds with a gap were 0.2 to 1.1 eV too low; no alloy or metallic compound was checked, and of magnetic compounds only two oxides, whose O vacancies were 0.3 and 0.9 eV too high."}, "notes": ["It is in a supercell of 84 atoms that repeats every 11.4 Å.", "In the compound the chemical potential of Sr is at most its element's, and wherever it is lower, the vacancy costs less by as much.", "Only the neutral defect was calculated, though in a crystal with a gap a charged one may cost less.", "The values leave out spin–orbit coupling.", "The remaining notes are on the crystal's structure and ground state.", "The gap in r²SCAN is typically 20 to 30% too narrow, by our tests."], "caution": "Some of these results are doubtful; see the notes after them.", "structure": {"cell": {"a": 12.502, "b": 5.778, "c": 5.718}, "sites": [["Sr", "8g", 0.1444, 0.2299, 0.25], ["Ta", "4c", 0, 0.7319, 0.25], ["O", "4a", 0, 0, 0], ["O", "8g", 0.1604, 0.775, 0.25], ["N", "4b", 0, 0.5, 0]], "relaxed_in": "r²SCAN", "starting_structure": "a calculated one from the Open Quantum Materials Database"}, "values": {"formation_energy_with_its_atom_put_in_its_element_eV": 6.45, "the_same_with_no_atom_moved_eV": 8.03, "element_as": "fcc Sr (space group Fm-3m, ferromagnetic in r²SCAN, unlike the real metal; the moments lower that metal by about 8 meV per Sr atom)", "change_of_net_moment_muB": null}, "ground_state": {"method": "r²SCAN", "program": "dft", "energy_above_hull_meV_per_atom": 0, "magnetic_order": "none"}, "notes_on_the_results": {"notes": ["The energy with no atom moved is rough, since it adds the gain by relaxing as found on the relaxation's coarser k-points.", "Relaxing moves the nearest atoms: 6 O by 0.04 to 0.37 Å outwards; 2 N by 0.02 Å outwards. The only distance that shortens by 0.4 Å or more, to under 3.6 Å, is O–Sr, from 3.16 to 2.69 Å.", "It has a moment of 1.50 μB. This cell's electrons don't divide between the spins in whole numbers, as a lone defect's would, so its moment is unsure. The crystal's gap in r²SCAN is 1.39 eV, and the vacancy leaves 2.0 holes in the valence band or near it. Electrons or holes crowd the band of so small a cell, and an estimate of that, 0.36 eV, has been taken off the energy. Even so, the vacancy's energy can lie 0.5 eV from a lone one's.", "Many real oxides, nitrides and halides trap a hole on one or two anions beside a cation's vacancy, and a functional without exact exchange tends to spread it. So such a vacancy's empty levels may lie much deeper in the gap, and nothing here shows that it is a shallow acceptor.", "The final run's finer k-points raised the vacancy's energy by 0.11 eV, which is included. A learned potential (PET-OMat) gave DFT its first guess. It finds the crystal itself ready to distort, which may be its own error, so it didn't look for other minima, and one may be lower. From the undistorted crystal, DFT reached the same energy. Four further starting structures for DFT had a new bond between two of the vacancy's anions. Those gave no clearly lower form. Also relaxed: the same site from a starting structure with bonded anions, 1.42 eV higher (its largest move is N's 0.74 Å and its shortest new contact is N–N at 1.60 Å); the same site from a starting structure with bonded anions, 2.57 eV higher (its largest move is O's 1.08 Å and its shortest new contact is O–O at 1.51 Å); the same site from a starting structure with bonded anions, 2.70 eV higher (its largest move is O's 0.98 Å and its shortest new contact is O–O at 1.51 Å); the same site from a starting structure with bonded anions, 3.58 eV higher."]}, "run_times": {"this_property": ["The learned potential PET-OMat, relaxations of a supercell with a vacancy (83 atoms, 1 defect position): 54 s on 16 vCPUs (AMD EPYC).", "r²SCAN relaxation in a fixed cell, 9 runs (8 k-points): from 32 s (84 atoms, 6 steps) to 2.6 min (83 atoms, 10 steps) on 16 vCPUs (Intel Xeon), summing to 13 min.", "r²SCAN single point, 14 runs (83 atoms, spin-polarised): from 47 s (8 k-points) to 3.5 min (16 k-points) on 16 vCPUs (Intel Xeon), summing to 21 min.", "r²SCAN single point, 2 runs (14 atoms): 9 s (48 k-points) and 21 s (96 k-points) on 4 vCPUs (Intel Xeon).", "Together these used 9.5 vCPU-hours.", "Its runs, timed or not, include those on the perfect crystal, but not any shared ones behind its element's energy."]}}